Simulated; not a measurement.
{"formula": "MoTe2", "space_group": "Pmn2_1", "property": "electric field gradients and quadrupole couplings", "method": {"name": "r²SCAN+rVV10", "program": "dft", "known_error": "In our tests on 74 crystals, 83 quadrupole couplings of various elements lay typically 10% from the measured ones, and within 25% four times in five, though small ones can be far off."}, "notes": ["The gradients are for atoms at rest. Vzz is the tensor's principal value of largest size. A coupling is the size of eQVzz/h, for the isotope's tabulated quadrupole moment Q (Stone, IAEA, INDC(NDS)-0833, 2021). A site's number counts its element's sites in the structure's order.", "Spin–orbit coupling is left out, which can move the gradients at and beside Te. In our tests it moved some heavy elements' by next to nothing, and Bi's in Bi₂Se₃ by over half."], "caution": "Some of these results are doubtful; see the notes after them.", "values": {"sites": {"Mo1": {"Vzz_1e21_V_per_m2": -8.1, "asymmetry": 0.69, "Vzz_axis": "towards a neighbouring Te", "isotope": "95Mo", "quadrupole_coupling_size_MHz": 4.31, "highest_NQR_line_MHz": 1.2}, "Mo2": {"Vzz_1e21_V_per_m2": -8.29, "asymmetry": 0.7, "Vzz_axis": "towards a neighbouring Te", "isotope": "95Mo", "quadrupole_coupling_size_MHz": 4.41, "highest_NQR_line_MHz": 1.23}, "Te1": {"Vzz_1e21_V_per_m2": 23.5, "asymmetry": 0.78}, "Te2": {"Vzz_1e21_V_per_m2": -17.4, "asymmetry": 0.71}, "Te3": {"Vzz_1e21_V_per_m2": 23.8, "asymmetry": 0.77}, "Te4": {"Vzz_1e21_V_per_m2": -17.9, "asymmetry": 0.61}}}, "structure": {"cell": {"a": 3.494, "b": 6.324, "c": 14.144}, "sites": [["Mo", "2a", 0, 0.0423, 0], ["Mo", "2a", 0, 0.5978, 0.4857], ["Te", "2a", 0, 0.2053, 0.3905], ["Te", "2a", 0, 0.3014, 0.8477], ["Te", "2a", 0, 0.6495, 0.095], ["Te", "2a", 0, 0.8554, 0.638]], "relaxed_in": "r²SCAN+rVV10", "starting_structure": "a calculated one from the Alexandria database"}, "ground_state": {"method": "r²SCAN+rVV10", "program": "dft", "energy_above_hull_meV_per_atom": 15, "magnetic_order": "none"}, "notes_on_the_results": {"notes": ["By Löwdin's projections, Mo1's d orbitals hold 5.39 electrons, and dxy + dx²−y² − (dxz + dyz)/2 − dz² is −0.28, with z along the axis of Vzz; Mo2's d orbitals hold 5.39 electrons, and dxy + dx²−y² − (dxz + dyz)/2 − dz² is −0.28, with z along the axis of Vzz. These counts move charge from anions to cations, so they compare only between sites with like neighbours, and to about 0.03 electron. A positive imbalance makes Vzz more positive, but uneven p orbitals, which aren't counted, often outweigh it.", "At Te1, Te2, Te3 and Te4, a coarser mesh of k-points may change the gradient by up to a quarter, or by 0.04 × 10²¹ V/m² where it is small.", "The remaining notes are on the crystal's structure and ground state.", "The crystal lies 15 meV per atom above another structure of this formula, a measured one (COD 9009147) in space group P6_3/mmc."]}, "run_times": {"this_property": ["r²SCAN+rVV10 single point with electric field gradients, 2 runs (12 atoms): 21 s (294 k-points) and 34 s (648 k-points) on 16 vCPUs (AMD EPYC).", "r²SCAN+rVV10 single point (12 atoms, 294 k-points): 40 s on 16 vCPUs (AMD EPYC).", "Together these used 25 vCPU-minutes."]}}